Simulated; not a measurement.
{"formula": "Mg14FeAlO16", "space_group": "Pmmm", "property": "refractive index and optical absorption", "method": {"name": "r²SCAN+U by independent particles, moved to HSE06's gap, without excitons, local fields, phonons or spin–orbit coupling", "program": "dft", "known_error": "We have no test on magnets, and in our tests on 54 other crystals with direct gaps over 1.2 eV, it missed the refractive index measured below the gap by 3% on average."}, "notes": ["In a magnet one shift for all transitions is crude, and those within an ion's own shell, which colour many such crystals, are missing. Its magnetic order, with its orbitals, has less symmetry than the given structure, and so adds to any difference between polarisations. Domains, or warmth, would average that part out.", "The onsets share the error of HSE06's gap. In our tests on 44 magnetic insulators of 3d metals, HSE06 missed the measured gap, mostly an edge of absorption, by 0.7 eV on average, and was usually too wide.", "The remaining notes are on the crystal's structure and ground state.", "In our tests on oxides, the gap in r²SCAN with a U missed measured ones by 0.5 eV on average, and was about as often too wide as too narrow.", "r²SCAN+U can choose the wrong magnetic order, or give one to a crystal that really has none."], "caution": "Some of these results are doubtful; see the notes after them.", "structure": {"cell": {"a": 4.194, "b": 8.402, "c": 8.45}, "sites": [["Mg", "1a", 0, 0, 0], ["Mg", "1c", 0, 0, 0.5], ["Mg", "2o", 0.5, 0.2514, 0], ["Mg", "2p", 0.5, 0.2504, 0.5], ["Mg", "2s", 0.5, 0, 0.2485], ["Mg", "2t", 0.5, 0.5, 0.2441], ["Mg", "4u", 0, 0.2525, 0.2453], ["Fe", "1e", 0, 0.5, 0], ["Al", "1g", 0, 0.5, 0.5], ["O", "1b", 0.5, 0, 0], ["O", "1d", 0.5, 0, 0.5], ["O", "1f", 0.5, 0.5, 0], ["O", "1h", 0.5, 0.5, 0.5], ["O", "2m", 0, 0.2378, 0], ["O", "2n", 0, 0.2631, 0.5], ["O", "2q", 0, 0, 0.2557], ["O", "2r", 0, 0.5, 0.2841], ["O", "4v", 0.5, 0.251, 0.2507]], "relaxed_in": "r²SCAN+U (U = 2.5 eV on Fe)", "starting_structure": "a calculated one from the Materials Project"}, "values": {"refractive_index_at_long_wavelengths": 1.76, "electronic_permittivity": 3.11, "refractive_index_at_589_nm": 1.79, "refractive_index_at_589_nm_by_polarisation": {"along a": 1.79, "along b": 1.78, "along c": 1.79}, "birefringence_at_long_wavelengths": 0.008, "birefringence_at_589_nm": 0.01, "abbe_number": null, "onset_of_direct_absorption_at_1_per_μm_eV": 4.25, "onset_above_band_gap_eV": 3.04, "onset_of_direct_absorption_at_10_per_μm_eV": 5.94, "direct_absorption_at_589_nm_per_μm": 0.011, "efficiency_of_an_ideal_solar_cell_0.5_μm_thick_by_direct_absorption_percent": 0.6}, "ground_state": {"method": "r²SCAN+U", "program": "dft", "energy_above_hull_meV_per_atom": 86, "magnetic_order": "antiferromagnetic"}, "notes_on_the_results": {"notes": ["Every transition is moved up by 0.26 eV, which makes the least direct gap 1.23 eV, as in HSE06. The band gap in HSE06 is 1.21 eV, and without phonons nothing is absorbed between the two. The calculated cell, of 64 atoms, is nearly 32 copies of a smaller one, whose bands it folds together, so the least direct gap here may be an indirect gap of that smaller cell.", "The transition across r²SCAN+U's least direct gap is forbidden or nearly so: its Kane energy 2|p|²/m is under 0.01 eV. No transition at that point up to 3.0 eV higher has a mean Kane energy of 1 eV.", "Direct absorption that is under 1 per μm, but can still matter in a thick piece, begins at the least direct gap of 1.23 eV.", "Some polarisation reaches 1 per μm at 4.04 eV, and at 4.50 eV all of them do, a spread of 0.46 eV. By axis, it is first reached at 4.04 eV along a, 4.50 eV along b and 4.23 eV along c.", "Up to 8 eV, the mean ε₂, smoothed by 0.1 eV, has a peak of 1.1 at 6.3 eV.", "Light of 589 nm lies above the direct gap, so the index there is the real part of a complex one, which we haven't tested and which can change fast with the wavelength. The mean index rises by 0.0189 from 656 to 486 nm, for an Abbe number of 41.8, which doesn't count, since the crystal absorbs at or near those wavelengths.", "Sunlight (AM1.5G) offers 39.6 mA/cm² above the band gap of 1.21 eV, of which a film 500 nm thick on a mirror, with no reflection at its front, absorbs 0.8. With only the radiative loss of a perfect absorber with that gap, a film's efficiency would be 0.6%.", "The order of its spins splits polarisations that the given structure makes alike, so the spread of the onsets is unsure, and the birefringence may owe something to that order.", "The remaining notes are on the crystal's structure and ground state.", "The lowest calculated mixture of competing phases rests on the fitted energy of Fe, with which that metal's compounds are usually off by 0.1 eV for each of its atoms, and seldom by over 0.3. Alloys and other metal-rich compounds of Fe are left out in r²SCAN+U, and one of them might lower the mixture."]}, "run_times": {"this_property": ["HSE06 single point with band energies, 2 runs (64 atoms, 15 k-points, bands at 5 k-points, spin-polarised): 1.8 to 2.2 min each on 32 vCPUs (AMD EPYC).", "PBEsol+U single point, 2 runs (64 atoms, 6 k-points, spin-polarised): 29 to 35 s each on 4 vCPUs (AMD EPYC).", "PBEsol+U search for the lowest filling of the orbitals (64 atoms, 6 k-points, spin-polarised, light settings): 86 s on 16 vCPUs (AMD EPYC).", "r²SCAN+U single point with independent-particle optics (64 atoms, 75 k-points, 414 bands, k·p interpolation between the k-points, spin-polarised): 4.2 min on 16 vCPUs (AMD EPYC).", "r²SCAN+U single point with independent-particle optics (64 atoms, 75 k-points, 1 k-point for the optics, 86 empty bands, spin-polarised): 2.3 min on 16 vCPUs (AMD EPYC).", "Together these used 4.4 vCPU-hours."]}}